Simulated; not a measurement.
{"formula": "PtS2", "space_group": "P-3m1", "property": "dielectric response", "method": {"name": "r²SCAN perturbation theory for the field, and r²SCAN+rVV10 finite displacements for the vibrations, at 0 K", "program": "dft", "known_error": "In our tests against measurements, in r²SCAN, electronic permittivities over 5, in transition metals' compounds, were typically 16% too high (12 crystals), and static ones under 20 in those compounds were 13% off (10, mostly measured at room temperature)."}, "notes": ["In our tests on crystals that have gaps under 1.5 eV and no Pb or Bi, the electronic permittivity was up to 40% off.", "The indices and the reflectance, at normal incidence, hold well below the gap and above the vibrations, and the polarisability is by Clausius and Mossotti's relation. A single permittivity is a mean over directions, and the single index and the reflectance follow from the mean electronic permittivity. The principal indices are listed lowest first, and the birefringence is their spread.", "Tensors have x along a and y in the plane of a and b, and a Born tensor is that of the atom at its site's listed position, with a row for each direction of the field.", "The listed frequencies are harmonic, at Γ and transverse, with each degenerate set given once. Stability away from Γ wasn't calculated.", "The values leave out spin–orbit coupling."], "caution": "The crystal's structure or ground state is in some doubt; see the notes after the results.", "values": {"static_permittivity": 16.2, "electronic_permittivity": 14.9, "ionic_permittivity": 1.28, "refractive_index": 3.86, "principal_refractive_indices": [3.144, 4.175, 4.175], "birefringence": 1.031, "reflectance_below_the_gap": 0.347, "electronic_polarisability_Å3_per_formula_unit": 11.0, "static_permittivity_tensor": [[19.3, 0, 0], [0, 19.3, 0], [0, 0, 9.89]], "electronic_permittivity_tensor": [[17.4, 0, 0], [0, 17.4, 0], [0, 0, 9.89]], "born_charges_e": [{"site": "Pt", "mean": 2.07, "tensor": [[3.18, 0, 0], [0, 3.18, 0], [0, 0, -0.16]]}, {"site": "S", "mean": -1.03, "tensor": [[-1.59, 0, 0], [0, -1.59, 0], [0, 0, 0.08]]}], "infrared_active_frequencies_cm-1": [310, 327], "permittivity_that_each_adds": [1.28, 0.0], "other_optical_frequencies_cm-1": [305, 344], "highest_polar_longitudinal_frequency_cm-1": 328}, "measured": ["Measured on PtS2 (P-3m1): highest zone-centre phonon 343 cm⁻¹ (film, Raman)."], "structure": {"cell": {"a": 3.552, "c": 5.127}, "sites": [["Pt", "1a", 0, 0, 0], ["S", "2d", "1/3", "2/3", 0.2391]], "relaxed_in": "r²SCAN+rVV10", "starting_structure": "a measured one from the Crystallography Open Database"}, "ground_state": {"method": "r²SCAN+rVV10", "program": "dft", "energy_above_hull_meV_per_atom": 0, "magnetic_order": "none"}, "notes_on_the_results": {"notes": ["Of the 1.28 that the ions add to the mean permittivity, 1.28 comes from the vibration at 310 cm⁻¹ (kinetic energy 75% S and 25% Pt). The polar vibrations' mean frequency, weighted by what each adds and taken over inverse squares, is 310 cm⁻¹.", "The lowest optical vibration's kinetic energy is 100% S, and the highest one's 100% S.", "The structure's symmetry forbids piezoelectricity.", "The remaining notes are on the crystal's structure and ground state.", "At its size, the gap in r²SCAN+rVV10 is typically 20 to 40% too narrow, by our tests, and can be under half the real one."]}, "run_times": {"this_property": ["r²SCAN+rVV10 finite-difference Γ-point phonons with their ground state (3 atoms, 450 k-points): 14 s on 16 vCPUs (Intel Xeon).", "r²SCAN DFPT permittivity and Born charges with their ground state (3 atoms, 450 k-points, 576-point k-mesh for the field's response in a reduced basis): 3.8 min on 4 vCPUs (Intel Xeon).", "Together these used 19 vCPU-minutes."]}}